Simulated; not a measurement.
{"formula": "Au2SnP2", "space_group": "Cmcm", "property": "Mössbauer parameters", "of": {"nucleus": "197Au"}, "method": {"name": "r²SCAN", "program": "dft", "known_error": "Those of linear gold(I) were 11 to 38% too small, and those of square-planar gold(III) up to 1.9 mm/s off, most of all where the measured one is near zero."}, "notes": ["Spin–orbit coupling is left out, which can move the gradients at and beside Au and Sn. In our tests it moved some heavy elements' by next to nothing, and Bi's in Bi₂Se₃ by over half.", "The line was fitted to shifts from −1.47 to +2.45 mm/s, so one outside that range may be further off."], "structure": {"cell": {"a": 3.229, "b": 11.375, "c": 11.239}, "sites": [["Au", "4a", 0, 0, 0], ["Au", "4c", 0, 0.2271, 0.25], ["Sn", "4c", 0, 0.4758, 0.25], ["P", "8f", 0, 0.2018, 0.0441]], "relaxed_in": "r²SCAN", "starting_structure": "a calculated one from the Alexandria database"}, "values": {"sites": {"Au1": {"isomer_shift_mm_per_s": null, "quadrupole_splitting_mm_per_s": -4.42, "Vzz_1e21_V_per_m2": -41.6, "asymmetry": 0.03, "Vzz_axis": "towards a neighbouring P"}, "Au2": {"isomer_shift_mm_per_s": null, "quadrupole_splitting_mm_per_s": -4.92, "Vzz_1e21_V_per_m2": -46.2, "asymmetry": 0.17, "Vzz_axis": "along c (towards a neighbouring P)"}}}, "ground_state": {"method": "r²SCAN", "program": "dft", "energy_above_hull_meV_per_atom": 16, "magnetic_order": "none"}, "notes_on_the_results": {"notes": ["The parameters are for atoms at rest. Velocities are for the γ ray of 77.3 keV. The splitting has the sign of eQVzz, for the ground level's tabulated quadrupole moment Q of +547 mb (Stone, IAEA, INDC(NDS)-0833, 2021). A site's number counts its element's sites in the structure's order.", "At Au1 the isomer shift comes out as +3.19 mm/s.", "At Au2 the isomer shift comes out as +3.80 mm/s.", "By Löwdin's projections in the DFT code, Au1's d orbitals hold 9.59 electrons, and dxy + dx²−y² − (dxz + dyz)/2 − dz² is +0.20, with z along the axis of Vzz; Au2's d orbitals hold 9.58 electrons, and dxy + dx²−y² − (dxz + dyz)/2 − dz² is +0.21, with z along the axis of Vzz. These counts move charge from anions to cations, so they compare only between sites with like neighbours, and to about 0.03 electron. A positive imbalance makes Vzz more positive, but uneven p orbitals, which aren't counted, often outweigh it.", "The isomer shift is against a source in Pt, from the density at the nucleus by a straight line that is fitted to the measured shifts of 12 sites. It misses those by nearly a fifth of their range, so the shift isn't given as a value."]}, "run_times": {"this_property": ["r²SCAN single point with electric field gradients (10 atoms, 1,944 k-points): 2.8 min on 4 vCPUs (Intel Xeon).", "r²SCAN single point with electric field gradients on a coarser k-mesh as a check (10 atoms, 882 k-points): 69 s on 4 vCPUs (Intel Xeon).", "r²SCAN single point (10 atoms, 450 k-points): 39 s on 4 vCPUs (AMD EPYC).", "Together these used 18 vCPU-minutes."]}}